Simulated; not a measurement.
{"formula": "SrHgTi2O6", "space_group": "C2/c", "property": "electric field gradients and quadrupole couplings", "method": {"name": "r²SCAN", "program": "dft", "known_error": "These runs use's own PAW data, which differ from the ground state's."}, "notes": ["The gradients are for atoms at rest. Vzz is the tensor's principal value of largest size. A coupling is the size of eQVzz/h, for the isotope's tabulated quadrupole moment Q (Stone, IAEA, INDC(NDS)-0833, 2021). A site's number counts its element's sites in the structure's order.", "Spin–orbit coupling is left out, which can move the gradients at and beside Hg. In our tests it moved some heavy elements' by next to nothing, and Bi's in Bi₂Se₃ by over half.", "We haven't compared a gradient at Hg with measurement, so the known error doesn't cover it.", "The remaining notes are on the crystal's structure and ground state.", "In a wide-gap oxide of Ti, V, Nb, Ta, Mo or W, the gap in r²SCAN is typically 0 to 15% below the measured edge of absorption, by our tests."], "values": {"sites": {"Sr": {"Vzz_1e21_V_per_m2": 7.31, "asymmetry": 0.29, "isotope": "87Sr", "quadrupole_coupling_size_MHz": 53.9, "highest_NQR_line_MHz": 8.93}, "Hg": {"Vzz_1e21_V_per_m2": -52.3, "asymmetry": 0.14, "Vzz_axis": "towards a neighbouring O", "isotope": "201Hg", "quadrupole_coupling_size_MHz": 490, "highest_NQR_line_MHz": 246}, "Ti": {"Vzz_1e21_V_per_m2": -2.25, "asymmetry": 0.63, "isotope": "49Ti", "quadrupole_coupling_size_MHz": 13.4, "highest_NQR_line_MHz": 2.76}, "O1": {"Vzz_1e21_V_per_m2": 10.6, "asymmetry": 0.34, "isotope": "17O", "quadrupole_coupling_size_MHz": 6.58, "highest_NQR_line_MHz": 1.93}, "O2": {"Vzz_1e21_V_per_m2": -2.35, "asymmetry": 0.74, "isotope": "17O", "quadrupole_coupling_size_MHz": 1.45, "highest_NQR_line_MHz": 0.401}, "O3": {"Vzz_1e21_V_per_m2": 1.81, "asymmetry": 0.77, "isotope": "17O", "quadrupole_coupling_size_MHz": 1.12, "highest_NQR_line_MHz": 0.308}}}, "structure": {"cell": {"a": 9.521, "b": 11.102, "c": 6.4, "beta": 114.94}, "sites": [["Sr", "4e", 0, 0.0978, 0.25], ["Hg", "4e", 0, 0.7469, 0.25], ["Ti", "8f", 0.1508, 0.4265, 0.1919], ["O", "8f", 0.1091, 0.268, 0.0987], ["O", "8f", 0.1139, 0.4595, 0.4556], ["O", "8f", 0.1454, 0.0712, 0.6757]], "relaxed_in": "r²SCAN", "starting_structure": "a calculated one from the Alexandria database"}, "ground_state": {"method": "r²SCAN", "program": "dft", "energy_above_hull_meV_per_atom": 63, "magnetic_order": "none"}, "run_times": {"this_property": ["r²SCAN single point with electric field gradients (20 atoms, 120 k-points): 28 s on 4 vCPUs (Intel Xeon)."]}}